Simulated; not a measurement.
{"formula": "SrRh4Ge6", "space_group": "I-42m", "property": "orbital make-up of the electronic states", "method": {"name": "r²SCAN, with Löwdin's projections of the states", "program": "our DFT code", "known_error": "In our tests on 61 crystals, our DFT code and VASP agreed within 0.05 eV on a centre and 1 point on a share nine times in ten, but another choice of orbitals often changes a share by 10 to 60% of itself, and typically moves a centre by 0.1 eV, or by 0.3 for an early metal's d and 0.7 for a metal's p."}, "notes": ["Our DFT code projects the states on free atoms' orbitals, made orthogonal by Löwdin's method, and our own script averages over energy, so counts and shares are approximate.", "A shell's centre is the mean energy of the middle 80% of its filled states, over all its element's atoms, and its marks are the means around their 10% and 90% points. Its count includes its share of the bonds, so a formally empty shell has one too.", "Energies are from the Fermi level, and states are counted down to −12 eV, or −17 for Ge 4s and Ge 4p. A shell may have gaps between its marks, so its centre is a mean and needn't be a level. Weight in a distant band can pull a mark far out, and the centre too.", "Densities of states are of both spins, and are converged to about 5%, except beside narrow peaks and in dips. Those at the Fermi level are averaged over about 0.1 eV, so beside a steep edge they take in its tail.", "The rest of the states lies in shells that aren't named, such as most elements' outer s, or in no orbital, as between the atoms. Most metals' empty p shells aren't projected on, so their neighbours' counts and shares take in part of that weight.", "The empty d shell of Sr is projected on for the shares, and not for the counts.", "The d shell of Sr is wide enough to take in part of the neighbours' states, so its weight at the Fermi level can be too high."], "values": {"filled_shells": {"Rh 4d": {"electrons_per_atom": 8.4, "centre_eV": -3.34, "lower_mark_eV": -5.8, "upper_mark_eV": -1.7}, "Ge 4s": {"electrons_per_atom": 1.5, "centre_eV": -8.98, "lower_mark_eV": -10.9, "upper_mark_eV": -3.8}, "Ge 4p": {"electrons_per_atom": 2.6, "centre_eV": -3.57, "lower_mark_eV": -7.1, "upper_mark_eV": -1.0}}, "states_at_the_fermi_level_per_eV_per_atom": 0.2, "mean_states_per_eV_per_atom_in_ranges_from_the_fermi_level": {"−1.5 to 0 eV": 0.33, "−0.3 to 0 eV": 0.2, "0 to 0.3 eV": 0.26, "0 to 1.5 eV": 0.43}, "shares_at_the_fermi_level_percent": {"Ge 4p": 46, "Rh 4d": 41, "Sr 4d": 6, "Ge 4s": 5, "the rest": 3}, "states_at_the_fermi_level_per_eV_per_atom_of_its_element": {"Sr 4d": 0.13, "Rh 4d": 0.22, "Ge 4s": 0.017, "Ge 4p": 0.17}}, "structure": {"cell": {"a": 6.625, "c": 8.964}, "sites": [["Sr", "2a", 0, 0, 0], ["Rh", "8i", 0.1755, 0.1755, 0.4109], ["Ge", "4c", 0, 0.5, 0], ["Ge", "8i", 0.1755, 0.1755, 0.6937]], "relaxed_in": "r²SCAN", "starting_structure": "a calculated one from the Open Quantum Materials Database"}, "ground_state": {"method": "r²SCAN", "program": "our DFT code", "energy_above_hull_meV_per_atom": 35, "magnetic_order": "none"}, "notes_on_the_results": {"notes": ["Within 1.5 eV of the Fermi level the density of states, per eV and atom and averaged over about 0.1 eV, is highest (0.66) at −1.00 eV. It stays above half of that from −1.13 to −0.83 eV. Within 1.5 eV of the Fermi level it is lowest (0.19) at −0.05 eV."]}, "run_times": {"this_property": ["Our DFT code, r²SCAN single point with density of states, 2 runs (11 atoms, 8×8×8 k-mesh, 14×14×14 k-mesh for the density of states): 64 s each on 16 vCPUs (AMD EPYC).", "Of these, the runs added for the analysis of the shells (methods run: r²SCAN) used 17 vCPU-minutes.", "Of these, the runs added for the analysis of the Fermi level (methods run: r²SCAN) used 17 vCPU-minutes.", "A calculation may also rest on runs that weren't added for it."]}}